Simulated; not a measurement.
{"formula": "SrCu9Sn4", "space_group": "I4/mcm", "property": "Bader charges", "method": {"name": "r²SCAN, with Bader's analysis of the density", "program": "our DFT code", "known_error": "In our tests on over 100 crystals, our DFT code's and VASP's mean charges of an element differed by 0.01 e in the median, and by about 0.3 e at most, in perchlorates, where our DFT code's match a calculation with all the electrons."}, "notes": ["A Bader charge is not an oxidation state: in a salt it's usually smaller, and in an alloy it also counts how the atoms share the space.", "Our own script averages the atoms' charges, and gives any maximum of the density on a bond between two like atoms of a non-metal or metalloid to those atoms.", "Electrons between the atoms, as in an electride, count as an atom's unless the density has a maximum there.", "The values leave out spin–orbit coupling."], "structure": {"cell": {"a": 8.621, "c": 12.398}, "sites": [["Sr", "4a", 0, 0, 0.25], ["Cu", "4d", 0, 0.5, 0], ["Cu", "16k", 0.055, 0.2032, 0], ["Cu", "16l", 0.1077, 0.6077, 0.326], ["Sn", "16l", 0.1852, 0.6852, 0.1253]], "relaxed_in": "r²SCAN", "starting_structure": "a calculated one from the Materials Project"}, "values": {"mean_charges_e": {"Sr": 1.41, "Cu": -0.17, "Sn": 0.02}, "mean_basin_volumes_Å3": {"Sr": 19.2, "Cu": 14.1, "Sn": 21.1}}, "ground_state": {"method": "r²SCAN", "program": "our DFT code", "energy_above_hull_meV_per_atom": 0, "magnetic_order": "none"}, "run_times": {"this_property": ["Our DFT code, r²SCAN single point with Bader charges (28 atoms, 200 k-points): 39 s on 16 vCPUs (AMD EPYC)."]}}